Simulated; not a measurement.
{"formula": "C32H28CaO14PbS4", "space_group": "C2/m", "property": "electric field gradients and quadrupole couplings", "method": {"name": "r²SCAN+rVV10", "program": "dft", "known_error": "In our tests on 74 crystals, 83 quadrupole couplings of various elements lay typically 10% from the measured ones, and within 25% four times in five, though small ones can be far off."}, "notes": ["The gradients are for atoms at rest. Vzz is the tensor's principal value of largest size. A coupling is the size of eQVzz/h, for the isotope's tabulated quadrupole moment Q (Stone, IAEA, INDC(NDS)-0833, 2021). A site's number counts its element's sites in the structure's order.", "Spin–orbit coupling is left out, which can move the gradients at and beside Pb. In our tests it moved some heavy elements' by next to nothing, and Bi's in Bi₂Se₃ by over half.", "We haven't compared a gradient at Pb with measurement, so the known error doesn't cover it.", "Our tests had no ²H. Where water or a CH₃, NH₃ or NH₄ group turns, a measured coupling is an average, and can be far smaller.", "The remaining notes are on the crystal's structure and ground state.", "The gap in r²SCAN+rVV10 is typically 20 to 30% too narrow, by our tests."], "caution": "Some of these results are doubtful; see the notes after them.", "values": {"sites": {"Ca": {"Vzz_1e21_V_per_m2": -1.66, "asymmetry": 0.62, "isotope": "43Ca", "quadrupole_coupling_size_MHz": 1.64, "highest_NQR_line_MHz": 0.337}, "Pb": {"Vzz_1e21_V_per_m2": 19.3, "asymmetry": 0.42}, "H1": {"Vzz_1e21_V_per_m2": 2.82, "asymmetry": 0.05, "isotope": "2H", "quadrupole_coupling_size_MHz": 0.195, "highest_NQR_line_MHz": 0.148}, "H2": {"Vzz_1e21_V_per_m2": 2.84, "asymmetry": 0.06, "isotope": "2H", "quadrupole_coupling_size_MHz": 0.197, "highest_NQR_line_MHz": 0.15}, "H3": {"Vzz_1e21_V_per_m2": 2.7, "asymmetry": 0.03, "isotope": "2H", "quadrupole_coupling_size_MHz": 0.187, "highest_NQR_line_MHz": 0.141}, "H4": {"Vzz_1e21_V_per_m2": 2.77, "asymmetry": 0.04, "isotope": "2H", "quadrupole_coupling_size_MHz": 0.191, "highest_NQR_line_MHz": 0.145}, "H5": {"Vzz_1e21_V_per_m2": 2.79, "asymmetry": 0.04, "isotope": "2H", "quadrupole_coupling_size_MHz": 0.193, "highest_NQR_line_MHz": 0.147}, "H6": {"Vzz_1e21_V_per_m2": 2.85, "asymmetry": 0.04, "isotope": "2H", "quadrupole_coupling_size_MHz": 0.197, "highest_NQR_line_MHz": 0.15}, "H7": {"Vzz_1e21_V_per_m2": 2.75, "asymmetry": 0.05, "isotope": "2H", "quadrupole_coupling_size_MHz": 0.19, "highest_NQR_line_MHz": 0.145}, "C1": {"Vzz_1e21_V_per_m2": 2.34, "asymmetry": 0.14}, "C2": {"Vzz_1e21_V_per_m2": 2.95, "asymmetry": 0.18}, "C3": {"Vzz_1e21_V_per_m2": -2.29, "asymmetry": 0.42}, "C4": {"Vzz_1e21_V_per_m2": 3.74, "asymmetry": 0.31}, "C5": {"Vzz_1e21_V_per_m2": 3.36, "asymmetry": 0.05}, "C6": {"Vzz_1e21_V_per_m2": 3.52, "asymmetry": 0.1}, "C7": {"Vzz_1e21_V_per_m2": 3.18, "asymmetry": 0.23}, "C8": {"Vzz_1e21_V_per_m2": 2.87, "asymmetry": 0.31}, "O1": {"Vzz_1e21_V_per_m2": 16.6, "asymmetry": 0.16, "Vzz_axis": "towards a neighbouring S", "isotope": "17O", "quadrupole_coupling_size_MHz": 10.3, "highest_NQR_line_MHz": 3.07}, "O2": {"Vzz_1e21_V_per_m2": -11.6, "asymmetry": 0.79, "Vzz_axis": "at 88° to its shortest bond (to C)", "isotope": "17O", "quadrupole_coupling_size_MHz": 7.18, "highest_NQR_line_MHz": 1.97}, "O3": {"Vzz_1e21_V_per_m2": 12.0, "asymmetry": 0.15, "Vzz_axis": "towards a neighbouring S", "isotope": "17O", "quadrupole_coupling_size_MHz": 7.42, "highest_NQR_line_MHz": 2.22}, "O4": {"Vzz_1e21_V_per_m2": -12.3, "asymmetry": 0.42, "Vzz_axis": "at 86° to its shortest bond (to C)", "isotope": "17O", "quadrupole_coupling_size_MHz": 7.61, "highest_NQR_line_MHz": 2.21}, "S1": {"Vzz_1e21_V_per_m2": -0.79, "asymmetry": 0.89, "isotope": "33S", "quadrupole_coupling_size_MHz": 1.33, "highest_NQR_line_MHz": 0.746}, "S2": {"Vzz_1e21_V_per_m2": -19.5, "asymmetry": 0.42, "isotope": "33S", "quadrupole_coupling_size_MHz": 32.7, "highest_NQR_line_MHz": 16.8}}}, "structure": {"cell": {"a": 11.101, "b": 23.36, "c": 8.164, "beta": 128.5}, "sites": [["Ca", "2a", 0, 0, 0], ["Pb", "2c", 0, 0, 0.5], ["H", "8j", 0.042, 0.4426, 0.184], ["H", "8j", -0.0078, 0.2604, 0.8326], ["H", "8j", -0.0279, 0.4472, 0.3321], ["H", "8j", 0.1178, 0.1252, 0.1384], ["H", "8j", 0.1356, 0.4026, 0.4187], ["H", "8j", 0.1379, 0.3393, 0.0989], ["H", "8j", 0.245, 0.2966, 0.6063], ["C", "8j", 0.073, 0.442, 0.3395], ["C", "8j", 0.0783, 0.2857, 0.8423], ["C", "8j", 0.1119, 0.2745, 0.7074], ["C", "8j", 0.1547, 0.0896, 0.8521], ["C", "8j", 0.1581, 0.3293, 0.9881], ["C", "8j", 0.2009, 0.1504, 0.1412], ["C", "8j", 0.2216, 0.3057, 0.7142], ["C", "8j", 0.2329, 0.1383, 1.0043], ["O", "4i", 0.2621, 0, 0.3033], ["O", "8j", 0.0424, 0.0652, 0.829], ["O", "8j", 0.0977, 0.1939, 0.4704], ["O", "8j", 0.2048, 0.0751, 0.757], ["S", "4h", 0, 0.2249, 0.5], ["S", "4i", 0.2969, 0, 0.5154]], "relaxed_in": "r²SCAN+rVV10", "starting_structure": "a measured one from the Crystallography Open Database"}, "ground_state": {"method": "r²SCAN+rVV10", "program": "dft", "energy_above_hull_meV_per_atom": 217, "magnetic_order": "none"}, "notes_on_the_results": {"notes": ["By Löwdin's projections, O1's p orbital along the axis of Vzz holds 1.37 electrons, and the two across it 1.81 each on average; O3's p orbital along the axis of Vzz holds 1.45 electrons, and the two across it 1.75 each on average; O4's p orbital along the axis of Vzz holds 1.79 electrons, and the two across it 1.51 each on average. These counts move charge from anions to cations, so they compare only between sites with like neighbours, and to about 0.03 electron. In our tests such counts followed large changes of a gradient, but not always those of about 10%.", "Where the asymmetry is near 1, Vzz's sign and axis say little."]}, "run_times": {"this_property": ["r²SCAN+rVV10 single point with electric field gradients (80 atoms, 63 k-points): 37 s on 16 vCPUs (AMD EPYC).", "r²SCAN+rVV10 single point (80 atoms, 63 k-points): 53 s on 16 vCPUs (AMD EPYC).", "Together these used 24 vCPU-minutes."]}}